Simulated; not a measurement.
{"formula": "ErMg2", "space_group": "P6_3/mmc", "property": "optical response and colour of a metal", "method": {"name": "r²SCAN", "program": "our DFT code", "known_error": "In our tests on 21 metals, its reflectance near 633 nm missed the measured one by 4 percentage points in the median, but by 19 to 28 in copper, TiN and AuAl₂, and in an earlier test by 38 in VN."}, "notes": ["The spectrum is that of independent particles, without local fields or spin–orbit coupling. The free electrons' damping isn't calculated, but taken as 0.1 eV. The transitions between bands are smeared by 0.1 eV, and their lifetimes, which would smooth peaks and dips, are left out.", "A reflectance is a flat surface's at normal incidence, and the colour is that of its mirror reflection in daylight. They and ε are means over polarisations. The film is free-standing and has that mean ε, and the sunlight is AM1.5G. The sphere is far smaller than the wavelength, and a value for a range is a mean over photon energy. The dip is the lowest clear local minimum from 390 to 750 nm, and its place is only rough.", "The 4f electrons of Er are held in the core, so every transition from or to them is missing.", "The lowest plasmon is taken as the first energy at which ε₁ rises through zero with an ε₂ under 2, or under 5 if that zero is sharp. The strongest peak of energy loss can lie far higher. Over 8 eV ε₁ often grazes zero, so the plasmon can be many eV wide, and another zero could have counted. Its energy hasn't been tested against measurement.", "The remaining notes are on the crystal's structure and ground state.", "Er is calculated as trivalent, with its 4f electrons held in the core, so their moment and levels are left out. Its PAW file is pslibrary's, regenerated with an added f projector that was set by agreement with VASP."], "structure": {"cell": {"a": 5.997, "c": 9.763}, "sites": [["Er", "4f", "1/3", "2/3", 0.0638], ["Mg", "2a", 0, 0, 0], ["Mg", "6h", 0.829, 0.658, 0.25]], "relaxed_in": "r²SCAN", "starting_structure": "a measured one from the Crystallography Open Database"}, "values": {"unscreened_plasma_energy_of_free_electrons_eV": 3.51, "least_unscreened_plasma_energy_over_polarisations_eV": 3.35, "polarisation_of_plasmon_and_onset": "none, as they are those of the mean ε", "lowest_plasmon_eV": 11.6, "interband_onset_eV": null, "reflectance_percent": {"450 nm": 57, "550 nm": 47, "633 nm": 51, "650 nm": 54}, "permittivity_at_633_nm": {"ε1": -3.7, "ε2": 8.8}, "dip_in_reflectance": {"wavelength_nm": 550, "reflectance_percent": 46}, "interband_ε2": {"0.5 eV": 121, "0.75 eV": 60, "1 eV": 34, "1.25 eV": 17, "1.5 eV": 9.7, "2 eV": 9.0, "3 eV": 9.6, "5 eV": 5.0}, "plasmonic_quality_−ε1/ε2_at_633_nm": 0.43, "colour_CIELAB": {"L*": 75, "a*": 3, "b*": -8, "C*": 9}, "sunlight_absorbed_by_an_opaque_piece_percent": 32, "daylight_through_a_10_nm_film_percent": 36, "width_of_hyperbolic_range_eV": 0.0, "absorption_of_a_small_sphere_in_water_um2_per_um3": {"400 to 700 nm": 23, "700 to 1350 nm": 5.3}, "mean_interband_ε2_from_800_to_2500_nm": 42}, "ground_state": {"method": "r²SCAN", "program": "our DFT code", "energy_above_hull_meV_per_atom": 0, "magnetic_order_without_4f_moments": "none"}, "notes_on_the_results": {"notes": ["The free electrons' plasma energy is 3.51 eV (3.6 across c and 3.4 along c). With the transitions between bands, the lowest plasmon lies at 11.60 eV, where the mean ε₁ rises through zero and ε₂, with the free electrons' part, is 0.18.", "Up to 8 eV, the mean ε₂ of the transitions between bands has a local peak of 14 at 2.5 eV. It is already over 1 at 0.3 eV, the lowest energy that is looked at, so no onset is given. A clear window, in which it stays under 1 just above the plasmon, is looked for only where the plasmon lies under 5 eV.", "At 633 nm, depending on the polarisation, it reflects 50% across c and 53% along c, a contrast of 3 points.", "Between 0.5 and 5 eV, a small sphere of it in water absorbs with its most prominent peak at 1.94 eV, where its cross-section for each volume is 24 μm² per μm³ and ε is −3.8 + 8.6i for the polarisation that absorbs most. By 5 eV that cross-section has risen further, to 101. The sphere's plasmon needs ε₁ near −3.5 and a small ε₂."]}, "run_times": {"this_property": ["Our DFT code, r²SCAN single point with independent-particle optics (12 atoms, 320 k-points, 104 empty bands): 23 min on 4 vCPUs (AMD EPYC)."]}}